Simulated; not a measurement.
{"formula": "BaZn2As2", "space_group": "Pnma", "property": "point defect", "of": {"defect": "Li on Zn's site", "site": ["Zn", "4c", 0.099, 0.25, 0.0505]}, "method": {"name": "r²SCAN supercell at one k-point, searched from several starting structures in PBEsol, corrected for its size, and set against HSE06's band edges", "program": "VASP 6.6.1, with our DFT code for the band edges and the permittivity, and pydefect 0.10.1 for the correction", "known_error": "Twenty-four acceptors' levels were 0.26 eV from measured ones on average, and mostly too deep; formation energies were 0.5 eV off for Schottky and Frenkel pairs, nearly all in halides, and a like calculation of neutral oxygen vacancies was 0.8 eV off."}, "notes": ["Only the nearest neighbours are listed, so longer bonds may be left out."], "caution": "Some of these results are doubtful; see the notes after them.", "values": {"host_band_gap_eV": 0.78, "stable_charges": [0, -1], "transition_levels": [{"charges": "0/-1", "above_valence_band_eV": 0.01, "below_conduction_band_eV": 0.77, "kind": "shallow acceptor"}], "formation_energy_with_fermi_level_at_valence_band_top_eV": {"0": 0.04, "-1": 0.05}, "formation_energy_with_fermi_level_in_mid_gap_eV": -0.34, "growth_for_these_energies": {"favours_the_defect": "most", "chemical_potentials_from_elements_at_0_K_eV": {"Li": -1.05, "Zn": -0.58}, "in_equilibrium_with": ["solid Li₂BaAs₂ from OQMD"]}}, "structure": {"cell": {"a": 10.032, "b": 4.246, "c": 10.874}, "sites": [["Ba", "4c", 0.247, 0.25, 0.3262], ["Zn", "4c", 0.048, 0.25, 0.6172], ["Zn", "4c", 0.099, 0.25, 0.0505], ["As", "4c", 0.3504, 0.25, 0.0399], ["As", "4c", 0.4788, 0.25, 0.6595]], "relaxed_in": "r²SCAN", "starting_structure": "a measured one from the Crystallography Open Database"}, "ground_state": {"method": "r²SCAN", "program": "our DFT code", "energy_above_hull_meV_per_atom": 0, "magnetic_order": "none"}, "notes_on_the_results": {"notes": ["Charges from +1 to −1 were calculated, in a supercell of 60 atoms whose images lie 10.0 Å apart. There, at one mean-value k-point, away from Γ, VASP relaxed nine defect structures with PBEsol, and then, with r²SCAN, the best at each charge that the defect held. A relaxation stops, often at its first step in the second functional, once it is predicted to gain under 4 meV more in the first or 8 meV in the second, and that gain is counted. One that runs out of steps may have up to 50 meV left. The size correction (after Kumagai and Oba) uses a static permittivity of 19 to 24 by axis, from our DFT code's perturbation theory with r²SCAN. That functional gives this crystal a direct gap of only 0.54 eV, so the permittivity is a rough one, from a coarse k-mesh that avoids the points of high symmetry. Of two sites it is on the one that is lowest at a charge of −1, by 0.12 eV in PBEsol. Its other charges were started only there, and on another site its levels may differ.", "Aligned by the mean electrostatic potential, HSE06's valence-band top lies 0.17 eV below r²SCAN's, and its conduction-band bottom 0.10 eV above r²SCAN's, whose gap is 0.51 eV with the supercell's settings. Unless it is said below, a deep level stays put while those edges move, so its depth changes by that edge's shift.", "The level (0/−1) is shallow: no deeper state of its hole was found by a search that began in PBEsol, and a hydrogen-like model with a calculated band mass of 0.32 free-electron masses binds it by under 0.01 eV.", "At a charge of −1, it has 4 As at 2.58 to 2.61 Å and 2 Zn at 2.97 Å, where Zn had 4 As at 2.52 to 2.58 Å and 2 Zn at 3.11 Å.", "With the Fermi level less than 0.73 eV below the conduction-band bottom its energy is below zero, so it would form until it had pushed the Fermi level back.", "The remaining notes are on the crystal's structure and ground state.", "Learned potentials relaxed some other structures of this formula and put them higher, and DFT didn't calculate them, so one may still be lower.", "At its size, the gap in r²SCAN is typically 20 to 40% too narrow, by our tests, and can be under half the real one."]}, "run_times": {"this_property": ["Our DFT code, r²SCAN single point (20 atoms, 24 k-points): 17 s on 4 vCPUs (Intel Xeon 6975P-C).", "Our DFT code, HSE06 single point (20 atoms, 32 k-points): 1.8 min on 32 vCPUs (AMD EPYC).", "Our DFT code, r²SCAN single point with band energies (20 atoms, 63 k-points, bands at 4 k-points): 18 s on 4 vCPUs (AMD EPYC 9R45).", "Our DFT code, r²SCAN DFPT permittivity and Born charges with their ground state (20 atoms, 20 k-points): 46 s on one H100 GPU.", "Our DFT code, r²SCAN DFPT Γ-point phonons with their ground state (20 atoms, 20 k-points): 24 min on 16 vCPUs (AMD EPYC).", "pydefect, finite-size charge corrections, 8 runs: 3 s each on 4 vCPUs (AMD EPYC), summing to 24 s.", "Its runs, timed or not, include those on the perfect crystal, and any on an element, but not those behind its hull of competing phases."]}}